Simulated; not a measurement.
{"material": "amorphous In₀.₆Y₀.₄O₀.₉₁N₀.₃₉ on GaAs", "family": "amorphous insulators on silicon, germanium and other cubic channels", "design": {"channel": "GaAs", "host": "In", "guest": "Y", "share": 0.4, "nitrogen": 0.3}, "what": "band alignment of amorphous In₀.₆Y₀.₄O₀.₉₁N₀.₃₉ and GaAs(001), as the mean of 10 stacks", "method": "A stack is periodic, with two abrupt interfaces on GaAs(001), and has no native oxide, interlayer, hydrogen or fixed charge. Both of the channel's faces end in Ga. The insulator has just enough extra anions to take the electrons of the faces' cut bonds. The insulator was melted and quenched between the faces by the learned potential PET-MAD, with every mass set to 25 u, under restraints that keep the channel whole, its back bonds free of anions, the anions apart and the film unpolarised. Then r²SCAN relaxed it for up to about eight steps at one k-point, with the channel's inner planes held, and lined up the two sides by the potentials at their atoms. The insulator's edges are medians over 6 cells of the glass alone, which PET-MAD quenched and r²SCAN relaxed. They are from PBE0 with 1/ε∞ of exact exchange, in one snapshot of PET-MAD's zero-point and 300 K vibrations. The channel's edges are HSE06's at r²SCAN's lattice, with the valence edge raised as spin–orbit coupling raises r²SCAN's. The code is our DFT code, but for the channel's lattice and spin–orbit shift and the glass's ε∞, which are VASP's. The optical permittivity is from r²SCAN in VASP.", "check_against_measurements": {"summary": "This method failed its check, against internal photoemission from one group on 12 channels and photoemission from seven groups on silicon. Between channels, a change in the insulator's conduction edge over the channel's valence edge was 0.68 eV off (root mean square), where 0.5 was allowed and predicting no change gives 0.70. A change of insulator was 0.69 eV off for electrons, against 0.64, and 0.87 for holes, against 0.92. Without silica, both were about twice as far off as predicting no change. Against internal photoemission, the conduction edges of insulators other than silica lay 0.5 eV too low on silicon, on average, and 0.5 eV too high on germanium. Barriers for holes were 0.7 eV too high on average, and Al₂O₃'s and HfO₂'s on silicon 0.9 to 2.3 eV too high. Nine of the alloy channels weren't compared, SiGe among them. The channel's gap, which the barrier for electrons subtracts, is unchecked, as are the density, the permittivity and the bonds.", "properties": {}}, "caveats": ["The potential feels no long-range field, and it sets where the ions near the interface end up, and so the interface's dipole. Melting eight pairs again in r²SCAN moved their mean barriers by up to 0.7 eV, and the standard errors leave that out.", "A stack has a gap if r²SCAN gives it over 0.3 eV at its one k-point. The others are averaged in, and the mean is unsound if they are the majority.", "By our own rule, a cell is partly crystallised if its cations' strongest Bragg peak is over half a perfect crystal's. Glassy ones have 0.15 to 0.4 of it, and some lie between.", "The hybrid's gaps of these glasses can miss those of real films by about 2 eV either way. Silica's is 9.9 eV against a measured 8.9 (Afanas'ev and Stesmans, 2000)."], "percent_of_stacks_with_a_gap": 80.0, "channel_gap_ev": 1.231, "values": {"electron_barrier_ev": -0.629, "hole_barrier_ev": 1.632, "insulator_gap_ev": 2.234, "density_g_cm3": 5.823, "optical_permittivity": 5.106}, "standard_errors_of_sampling": {"electron_barrier_ev": 0.092, "hole_barrier_ev": 0.085, "insulator_gap_ev": 0.081, "density_g_cm3": 0.012, "optical_permittivity": 0.026}, "standard_deviation_between_stacks_ev": 0.221, "with_the_glass_edges_from": {"r2scan": {"electron_barrier_ev": -0.959, "hole_barrier_ev": 1.097}, "hse06": {"electron_barrier_ev": -0.765, "hole_barrier_ev": 1.63}, "dielectric_dependent_pbe0_at_rest": {"electron_barrier_ev": -0.585, "hole_barrier_ev": 1.757}}, "partly_crystallised_but_counted_with_the_rest": {"stacks": "0 of 10", "cells_of_the_glass": "0 of 6"}, "definitions": "The barrier for holes is the channel's valence edge less the insulator's, and that for electrons is the insulator's conduction edge less the channel's. By our own rule, the glass's valence edge passes over one filled level for every 20 anions, which in oxides usually puts it 0.2 to 0.7 eV under the highest, and with nitrogen can put it further. Its conduction edge passes over up to as many empty levels that are spread over fewer than ten atoms.", "run_times": ["r²SCAN and HSE06 on the channel's crystal in our DFT code (8 atoms): 46 s on 16 vCPUs (Intel Xeon).", "melt, quench and vibrations of the glass with PET-MAD, 6 runs (115 atoms): 1,806 to 2,741 s each on 4 vCPUs (AMD EPYC).", "r²SCAN relaxation of the glass in our DFT code, 6 runs (115 atoms): 207 to 934 s each on 16 vCPUs (AMD EPYC, Intel Xeon).", "levels of the glass in our DFT code, once with HSE06 and twice with dielectric-dependent PBE0, 6 runs (115 atoms): 429 to 728 s each on 16 vCPUs (AMD EPYC, Intel Xeon).", "melt and quench of the insulator on the channel with PET-MAD, 10 runs (241 atoms): 912 to 1,546 s each on 16 vCPUs (AMD EPYC).", "r²SCAN relaxation of the stack in our DFT code, 10 runs (241 atoms): 264 to 825 s each on 16 vCPUs (AMD EPYC, Intel Xeon)."]}